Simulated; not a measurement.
{"formula": "NiAgAu2", "space_group": "P4/mmm", "property": "relaxed structure and formation energy", "method": {"name": "r²SCAN", "program": "our DFT code", "known_error": "On magnetic metals in our tests, it missed measured formation enthalpies by 0.08 eV per atom and volumes by 2% on average. Its competing phases and elements may have used any of our builds. Put on one zero, their energies agreed within 0.13 meV per atom in nine of ten, but about one magnetic run in fifty ended in another state."}, "notes": ["A learned potential took the relaxation's first steps, and DFT finished it. No distortion of lower symmetry was looked for, except any that an order of spins or orbitals brings, so the crystal may be unstable against one.", "The values with spin–orbit coupling rest on a further run, with no atom moved and the spins started along c. All the others leave it out. In our tests on six compounds, our DFT code and VASP differed by 0.01 eV per atom on average in the coupling's effect on the formation energy.", "The hull is built from a list of measured and predicted phases of these elements, in the same method. Most of those were relaxed by a learned potential and then loosely by DFT, which in a few left the potential's cell as it was.", "In our tests the cohesive energies of 22 transition metals missed by 0.4 eV per atom on average, and a compound carries its elements' errors in proportion.", "The states at the Fermi level are averaged over about 0.1 eV.", "The formation energy is relative to ferromagnetic fcc Ni, fcc Ag and fcc Au."], "caution": "Some of these results are doubtful; see the notes after them.", "structure": {"cell": {"a": 2.92, "c": 7.355}, "sites": [["Ni", "1a", 0, 0, 0], ["Ag", "1b", 0, 0, 0.5], ["Au", "2h", 0.5, 0.5, 0.2222]], "relaxed_in": "r²SCAN", "before_relaxation": {"source": "a calculated one from the Alexandria database", "space_group": "P4/mmm", "cell": {"a": 2.94, "c": 7.508}, "sites": [["Ni", "1a", 0, 0, 0], ["Ag", "1b", 0, 0, 0.5], ["Au", "2h", 0.5, 0.5, 0.2228]]}}, "values": {"formation_energy_eV_per_atom": 0.025, "energy_above_hull_meV_per_atom": 74, "cohesive_energy_eV_per_atom": 3.57, "band_gap_eV": 0.0, "states_at_fermi_level_per_eV_per_atom": 0.29, "unenhanced_sommerfeld_coefficient_mJ_per_K2_per_mol_of_atoms": 0.68, "density_g_per_cm3": 14.84, "volume_Å3_per_atom": 15.68, "magnetic_order": "antiferromagnetic", "kind_of_order_is_decided_in_this_method": true, "net_moment_μB_per_formula_unit": 0.0, "formation_energy_with_spin_orbit_eV_per_atom": 0.014, "band_gap_with_spin_orbit_eV": 0.0, "states_at_fermi_level_with_spin_orbit_per_eV_per_atom": 0.27, "dimensions_of_bonding": 3, "is_polar": false, "nearest_neighbours_Å": {"Ni–Au": 2.63, "Ag–Au": 2.9}, "neighbours": {"Ni": "8 Au at 2.63 Å and 4 Ni at 2.92 Å [distorted cuboctahedron]", "Ag": "8 Au at 2.90 Å and 4 Ag at 2.92 Å [cuboctahedron]", "Au": "4 Ni at 2.63 Å, 4 Ag at 2.90 Å and 4 Au at 2.92 Å"}, "shortest_distances_of_other_pairs_Å": {"Ni–Ag": 3.68}, "lowest_mixture_of_other_formulas": [{"formula": "Ag2Au3", "space_group": "P4/m", "share_of_atoms": 0.417, "formation_energy_eV_per_atom": -0.071, "structure_is_from": "OQMD"}, {"formula": "AgAu3", "space_group": "Pm-3m", "share_of_atoms": 0.333, "formation_energy_eV_per_atom": -0.06, "structure_is_from": "the Materials Project"}, {"formula": "Ni", "share_of_atoms": 0.25}], "energy_above_that_mixture_meV_per_atom": 74}, "notes_on_the_results": {"notes": ["Another structure of this formula, one built by analogy with a form of PdAgAu₂, in space group Fm-3m, lies 95 meV per atom above the crystal.", "Only some starts reach its moments, and DFT often gives such a metal moments that the real one lacks, so this one's may not be real.", "Its electrons could fill whole bands, but these overlap the next by at least 0.74 eV."]}, "run_times": {"relaxation_and_ground_state": ["The learned potential PET-OMat, first guess at the structure, which DFT may not use (4 atoms): 9 s on 4 vCPUs (AMD EPYC).", "Our DFT code, r²SCAN single point, 12 runs: from 4 s (4 atoms, 128 k-points, spin-polarised) to 25 s (8 atoms, 288 k-points, spin-polarised, light settings) on 4 vCPUs, summing to 2.2 min.", "Our DFT code, r²SCAN single point (8 atoms, 1,728 k-points, spin-polarised): 18 s on 16 vCPUs (AMD EPYC).", "Our DFT code, r²SCAN relaxation, 2 runs (4 atoms, 588 k-points): 6 s (5 steps) and 11 s (6 steps) on 4 vCPUs (AMD EPYC).", "Our DFT code, r²SCAN relaxation, 3 runs: from 16 s (4 atoms, 3,380 k-points, 9 steps) to 33 s (8 atoms, 1,728 k-points, spin-polarised, 5 steps) on 16 vCPUs (AMD EPYC), summing to 65 s.", "Our DFT code, r²SCAN single point with band energies (8 atoms, 1,728 k-points, bands at 172 k-points, spin-polarised): 31 s on 16 vCPUs (AMD EPYC).", "Our DFT code, r²SCAN single point with density of states (8 atoms, 147 k-points, 1,176-point k-mesh for the density of states, spin-polarised): 8 s on 16 vCPUs (AMD EPYC).", "Our DFT code, r²SCAN+SOC single point with density of states (8 atoms, 147 k-points, 1,176-point k-mesh for the density of states): 22 s on 16 vCPUs (AMD EPYC).", "Together these used 49 vCPU-minutes."]}}